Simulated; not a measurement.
{"formula": "Cs4ZnSb2", "space_group": "R-3m", "property": "band gap", "method": {"name": "HSE06, without phonons or spin–orbit coupling, but for the values that name the coupling", "program": "dft", "known_error": "In our tests on 150 semiconductors to which it gave 1 to 4 eV, HSE06 missed the measured gap by 0.3 eV on average, and was up to about 1 eV too narrow in ionic ones."}, "notes": ["The change that spin–orbit coupling makes to the gap is from HSE06 made self-consistent with it.", "Coordinates of k are in the reciprocal axes of the conventional cell."], "values": {"band_gap_eV": 1.54, "gap_type": "indirect", "valence_top_at": "zone-boundary point k = (0.5, 0, 0.5)", "conduction_bottom_at": "Γ", "least_direct_gap_eV": 1.77, "least_direct_gap_at": "Γ", "band_gap_with_spin_orbit_eV": 1.51, "least_direct_gap_with_spin_orbit_eV": 1.6}, "structure": {"cell": {"a": 6.429, "c": 30.19}, "sites": [["Cs", "6c", 0, 0, 0.2076], ["Cs", "6c", 0, 0, 0.3693], ["Zn", "3a", 0, 0, 0], ["Sb", "6c", 0, 0, 0.0817]], "relaxed_in": "r²SCAN+rVV10", "starting_structure": "a calculated one from the Open Quantum Materials Database"}, "ground_state": {"method": "r²SCAN+rVV10", "program": "dft", "energy_above_hull_meV_per_atom": 0, "band_gap_eV": 1.21, "band_gap_with_spin_orbit_eV": 1.19, "magnetic_order": "none"}, "run_times": {"this_property": ["HSE06 single point with band energies, 2 runs (7 atoms): 9 s (16 k-points, bands at 1 k-point) and 21 s (49 k-points, bands at 4 k-points) on 16 vCPUs (AMD EPYC).", "HSE06+SOC single point with band energies (7 atoms, 16 k-points, bands at 1 k-point): 41 s on 16 vCPUs (AMD EPYC).", "Together these used 19 vCPU-minutes."]}}